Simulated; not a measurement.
{"formula": "SrGa2Br4", "space_group": "C2/m", "property": "relaxed structure and formation energy", "method": {"name": "r²SCAN+rVV10", "program": "dft"}, "notes": ["The hull is built from a list of measured and predicted phases of these elements, in the same method. Most of those were relaxed by a learned potential and then loosely by DFT, which in a few left the potential's cell as it was.", "A label such as Br1 counts that element's sites, in the structure's order.", "Our list of phases has no other structure of this formula, so none was compared.", "The gap of a halide in r²SCAN+rVV10 is typically 25 to 35% too narrow, by our tests."], "caution": "Some of these results are doubtful; see the notes after them.", "structure": {"cell": {"a": 16.701, "b": 4.36, "c": 6.186, "beta": 102.86}, "sites": [["Sr", "2a", 0, 0, 0], ["Ga", "4i", 0.2743, 0, 0.3595], ["Br", "4i", 0.1602, 0, 0.8377], ["Br", "4i", 0.4225, 0, 0.6889]], "relaxed_in": "r²SCAN+rVV10", "before_relaxation": {"source": "a calculated one from the Alexandria database", "space_group": "C2/m", "cell": {"a": 16.816, "b": 4.497, "c": 7.898, "beta": 117.8}, "sites": [["Sr", "2a", 0, 0, 0], ["Ga", "4i", 0.2761, 0, 0.2592], ["Br", "4i", 0.1342, 0, 0.8344], ["Br", "4i", 0.382, 0, 0.7377]]}}, "values": {"formation_energy_eV_per_atom": -1.285, "energy_above_hull_meV_per_atom": 117, "cohesive_energy_eV_per_atom": 3.28, "band_gap_eV": 2.7, "gap_is_direct": false, "least_direct_gap_eV": 2.88, "density_g_per_cm3": 4.13, "volume_Å3_per_atom": 31.37, "magnetic_order": "none", "dimensions_of_bonding": 3, "is_polar": false, "nearest_neighbours_Å": {"Ga–Br": 2.83, "Sr–Br": 3.0}, "neighbours": {"Sr": "6 Br (4 at 3.00 and 2 at 3.06 Å) [SrBr₆ octahedron, angles 86 to 94°]", "Ga": "4 Br (3 at 2.83 and 1 at 3.36 Å) and 2 Ga at 3.01 Å [GaBr₄, all to one side, with angles of 77, 87, 101 and 155°; 3 more Br at 3.86 to 3.90 Å]", "Br1": "3 Ga (2 at 2.83 and 1 at 3.36 Å) and 1 Sr at 3.06 Å", "Br2": "1 Ga at 2.83 Å and 2 Sr at 3.00 Å"}, "lowest_mixture_of_other_formulas": [{"formula": "SrGa2Br8", "space_group": "P2/c", "share_of_atoms": 0.524, "formation_energy_eV_per_atom": -1.354, "structure_is_by_analogy": true}, {"formula": "SrBr2", "space_group": "P4/n", "share_of_atoms": 0.286, "formation_energy_eV_per_atom": -2.424, "structure_is_from": "the Materials Project"}, {"formula": "Ga", "share_of_atoms": 0.191}], "energy_above_that_mixture_meV_per_atom": 117}, "notes_on_the_results": {"notes": ["DFT reaches this structure both by itself and after a learned potential has taken the relaxation's first steps. No distortion of lower symmetry was looked for, except any that an order of spins or orbitals brings, so the crystal may be unstable against one.", "The crystal's relaxation moved far from the starting structure.", "Through its 6 Br, Sr shares edges with 2 Sr, and corners with 10 Ga. Through its 4 Br, Ga shares edges with 2 Ga, and corners with 5 Sr and 2 Ga (Ga–Br–Ga 101°).", "The formation energy is relative to fcc Sr (ferromagnetic in r²SCAN+rVV10, unlike the real metal; the moments lower that metal by about 8 meV per Sr atom), α-Ga and solid Br₂.", "No moments survive from a start with parallel spins.", "The band gap is indirect, from a point near k = (0, 0.06, 0) to a point near k = (0.01, 0.22, −0.5). The least direct gap lies at a point near k = (0.38, 0, 0.01). Here k is in the reciprocal axes of the conventional cell."], "on_the_method": {"known_error": "On compounds with a large volume per atom in our tests, it missed measured formation enthalpies by 0.06 eV per atom and volumes by 1.7% on average. Its competing phases and elements may have used any of our builds. Put on one zero, their energies agreed within 0.13 meV per atom in nine of ten, but about one magnetic run in fifty ended in another state."}}, "run_times": {"relaxation_and_ground_state": ["The learned potential PET-MAD, first guess at the structure, which DFT may not use (7 atoms): 13 s on 4 vCPUs (Intel Xeon).", "r²SCAN+rVV10 single point, 2 runs (7 atoms, spin-polarised): 11 s (48 k-points) and 19 s (45 k-points) on 4 vCPUs (Intel Xeon).", "r²SCAN+rVV10 relaxation, 3 runs (7 atoms): from 12 s (36 k-points, 2 steps) to 31 s (48 k-points, 12 steps) on 4 vCPUs (Intel Xeon), summing to 70 s.", "r²SCAN+rVV10 relaxation (7 atoms, 200 k-points, 2 steps): 11 s on 16 vCPUs (Intel Xeon).", "r²SCAN+rVV10 single point with band energies (7 atoms, 48 k-points, bands at 89 k-points): 6 s on 16 vCPUs (Intel Xeon).", "r²SCAN+rVV10 single point with band energies, 2 runs (7 atoms, 48 k-points): 12 s (bands at 69 k-points) and 12 s (bands at 45 k-points) on 4 vCPUs (Intel Xeon).", "Together these used 14 vCPU-minutes."]}}